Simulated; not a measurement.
{"formula": "Ti8O2N3", "space_group": "C2/m", "property": "Bader charges", "method": {"name": "r²SCAN, with Bader's analysis of the density", "program": "our DFT code", "known_error": "In our tests on over 100 crystals, our DFT code's and VASP's mean charges of an element differed by 0.01 e in the median, and by about 0.3 e at most, in perchlorates, where our DFT code's match a calculation with all the electrons."}, "notes": ["Sites are numbered by element in the order of the structure's list, and are given only where an element's atoms differ by 0.05 e or more.", "A Bader charge is not an oxidation state: in a salt it's usually smaller, and in an alloy it also counts how the atoms share the space.", "Our own script averages the atoms' charges, and gives any maximum of the density on a bond between two like atoms of a non-metal or metalloid to those atoms.", "Electrons between the atoms, as in an electride, count as an atom's unless the density has a maximum there."], "structure": {"cell": {"a": 10.31, "b": 5.907, "c": 5.215, "beta": 110.46}, "sites": [["Ti", "4i", 0.122, 0, 0.754], ["Ti", "4i", 0.3768, 0, 0.2635], ["Ti", "8j", 0.1193, 0.2503, 0.2472], ["O", "4i", 0.2486, 0, 0.5014], ["N", "2a", 0, 0, 0], ["N", "4h", 0, 0.2463, 0.5]], "relaxed_in": "r²SCAN", "starting_structure": "a calculated one from the Alexandria database"}, "values": {"mean_charges_e": {"Ti": 1.11, "O": -1.51, "N": -1.95}, "charges_of_unlike_sites_e": {"Ti1": 1.24, "Ti2": 0.92, "Ti3": 1.13, "N1": -2.02, "N2": -1.91}, "mean_basin_volumes_Å3": {"Ti": 11.8, "O": 10.2, "N": 11.3}}, "ground_state": {"method": "r²SCAN", "program": "our DFT code", "energy_above_hull_meV_per_atom": 73, "magnetic_order": "none"}, "run_times": {"this_property": ["Our DFT code, r²SCAN single point with Bader charges (13 atoms, 675 k-points): 14 s on 16 vCPUs (AMD EPYC)."]}}